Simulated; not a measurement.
{"formula": "BaMn2P2", "space_group": "I4/mmm", "property": "surface energy and band edges", "of": {"face": "(1 0 1)", "termination": "half a plane of Ba, with Mn at 0.96 Å beneath it as cut"}, "method": {"name": "r²SCAN on a slab, with HSE06 for the band edges that are marked so", "program": "dft", "known_error": "Magnets with a gap are untested, and on ten faces of other crystals ionisation energies were on average 0.8 eV too low in r²SCAN and 0.4 eV off in HSE06, and up to 1.7 and 1.1 too low."}, "notes": ["The slab was started in the crystal's magnetic order, and no other was tried at the face.", "The moments are sizes, for each element's outermost atoms, however deep those lie. Each is within a sphere whose radius is about 0.4 of its atom's shortest bond, so a change in that bond at the face changes the value by that alone.", "The cut leaves half of one plane on each side, and a face that ends in a whole plane can have very different values.", "The cut breaks 14.5 Ba–P (3.43 Å), 7.2 Mn–Mn (2.85 Å) and 7.2 Mn–P (2.44 Å) bonds per nm², for the two new faces together.", "The slab's atoms weren't shaken in DFT, so any distortion that orders the orbitals at the face may have been missed. In our tests with a U on six faces whose ions have a choice of orbitals, shaking lowered two surface energies, by 12 and 23%.", "The slab is bare and stoichiometric. A learned potential (PET-OMat) chose its cut and starting positions, from which r²SCAN relaxed it, with its middle held. A reconstruction may have been missed.", "The remaining notes are on the crystal's structure and ground state.", "r²SCAN can choose the wrong magnetic order, or give one to a crystal that really has none."], "caution": "The crystal's structure or ground state is in some doubt; see the notes after the results.", "structure": {"cell": {"a": 4.036, "c": 13.07}, "sites": [["Ba", "2a", 0, 0, 0], ["Mn", "4d", 0, 0.5, 0.25], ["P", "4e", 0, 0, 0.3544]], "relaxed_in": "r²SCAN", "starting_structure": "a calculated one from the Materials Project", "slab": {"atoms": 60, "thickness_A": 23.1, "surface_cell": {"a": 7.13, "b": 8.07, "gamma": 73.6}}}, "values": {"surface_energy_J_per_m2": 0.98, "ionisation_energy_eV": 2.28, "electron_affinity_eV": 1.82, "ionisation_energy_hse06_eV": 2.62, "electron_affinity_hse06_eV": 1.59, "gap_at_face_eV": 0.46, "tensile_surface_stress_averaged_over_directions_N_per_m": -0.4, "outer_atoms_move_out_from_slab_middle_A": {"Ba": -0.41}, "moment_within_spheres_of_topmost_atoms_μB": {"Mn": 3.81}, "their_moment_within_spheres_in_the_crystal_μB": {"Mn": 3.7}}, "ground_state": {"method": "r²SCAN", "program": "dft", "energy_above_hull_meV_per_atom": 0, "magnetic_order": "antiferromagnetic"}, "notes_on_the_results": {"notes": ["Another cut of this face gives 1.0 J/m².", "The remaining notes are on the crystal's structure and ground state.", "Without a U, the gap in r²SCAN of a compound with moments on an open d shell can be several times too narrow."]}, "run_times": {"this_property": ["The learned potential PET-OMat, first guess at the structure, which DFT may not use (5 atoms): 10 s on 4 vCPUs (Intel Xeon).", "The learned potential PET-OMat, screening and relaxations of candidate slabs, 3 runs (at most 96 atoms): from 38 s (1 face) to 2.4 min (12 faces) on 16 vCPUs (AMD EPYC), summing to 3.7 min.", "r²SCAN relaxation in a fixed cell, 8 runs (spin-polarised, cell with vacuum): from 22 s (20 atoms, 16 k-points, 5 steps) to 2.1 min (60 atoms, 12 k-points, 4 steps) on 16 vCPUs (AMD EPYC), summing to 8.1 min.", "r²SCAN single point, 6 runs (spin-polarised): from 20 s (5 atoms, 336 k-points) to 71 s (20 atoms, 25 k-points, cell with vacuum) on 4 vCPUs (AMD EPYC), summing to 3.9 min.", "r²SCAN single point, 10 runs (spin-polarised): from 16 s (10 atoms, 144 k-points) to 2.4 min (60 atoms, 16 k-points, cell with vacuum) on 16 vCPUs (AMD EPYC), summing to 8.8 min.", "r²SCAN single point with band energies, 4 runs (spin-polarised, cell with vacuum): from 80 s (30 atoms, 25 k-points, bands at 28 k-points) to 4.5 min (60 atoms, 16 k-points, bands at 20 k-points) on 16 vCPUs (AMD EPYC), summing to 12 min.", "r²SCAN single point with band energies, 2 runs (5 atoms, bands at 1 k-point, spin-polarised): 7 s (75 k-points) and 13 s (243 k-points) on 4 vCPUs (AMD EPYC).", "HSE06 single point with band energies (5 atoms, 75 k-points, bands at 4 k-points, spin-polarised): 27 s on 16 vCPUs (AMD EPYC).", "HSE06 single point, 4 runs (spin-polarised, cell with vacuum): from 12 min (20 atoms, 8 k-points) to 75 min (40 atoms, 6 k-points) on 16 vCPUs (AMD EPYC), summing to 2.2 h.", "Together these used 45 vCPU-hours.", "These runs were for 4 cuts of its faces together."]}}